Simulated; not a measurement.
{"formula": "KCe(SO4)2", "space_group": "P-1", "property": "refractive index and optical absorption", "method": {"name": "r²SCAN+U by independent particles, moved to HSE06's gap, without excitons, local fields, phonons or spin–orbit coupling", "program": "dft", "known_error": "We have no test on magnets, and in our tests on 54 other crystals with direct gaps over 1.2 eV, it missed the refractive index measured below the gap by 3% on average."}, "notes": ["Spin–orbit coupling, which is left out, splits a partly filled f shell, and may change the gap and this spectrum markedly.", "The onsets share the error of HSE06's gap. We have no test on such magnets, and in our tests on 44 magnetic insulators of 3d metals HSE06 missed the measured gap by 0.7 eV on average.", "Coordinates of k are in the reciprocal axes of the conventional cell.", "The remaining notes are on the crystal's structure and ground state.", "In our tests on UO₂, CeO₂ and CeF₃, the gap in r²SCAN+U was about 1 to 3 eV too narrow (against the measured gaps in Chen and Kaltsoyannis, J. Phys. Chem. C 126, 11426, 2022; Lukens et al., Chemical Science, 2023; and Itoh et al., Journal of Luminescence, 2009).", "r²SCAN+U can choose the wrong magnetic order, or give one to a crystal that really has none."], "caution": "Some of these results are doubtful; see the notes after them.", "structure": {"cell": {"a": 5.462, "b": 7.002, "c": 8.429, "alpha": 86.26, "beta": 88.5, "gamma": 88.48}, "sites": [["K", "2i", 0.2533, 0.1524, 0.3166], ["Ce", "2i", 0.182, 0.3184, 0.8001], ["S", "2i", 0.2598, 0.6735, 0.432], ["S", "2i", 0.2765, 0.8052, 0.9544], ["O", "2i", 0.0396, 0.8045, 0.4251], ["O", "2i", 0.1118, 0.6468, 0.9194], ["O", "2i", 0.1715, 0.8866, 0.0992], ["O", "2i", 0.2276, 0.5377, 0.3066], ["O", "2i", 0.2737, 0.5773, 0.5916], ["O", "2i", 0.2865, 0.9503, 0.8205], ["O", "2i", 0.4732, 0.2751, 0.0169], ["O", "2i", 0.4832, 0.7853, 0.3967]], "relaxed_in": "r²SCAN+U (U = 1 eV on Ce)", "starting_structure": "a calculated one from the Materials Project"}, "values": {"refractive_index_at_long_wavelengths": 1.62, "electronic_permittivity": 2.63, "refractive_index_at_589_nm": 1.63, "refractive_index_at_589_nm_by_polarisation": {"at 26° from b": 1.61, "at 39° from a": 1.64, "at 42° from c": 1.64}, "birefringence_at_long_wavelengths": 0.031, "birefringence_at_589_nm": 0.033, "abbe_number": 88, "onset_of_direct_absorption_at_1_per_μm_eV": 6.89, "onset_above_band_gap_eV": 2.08, "onset_of_direct_absorption_at_10_per_μm_eV": 7.9, "direct_absorption_at_589_nm_per_μm": 0, "efficiency_of_an_ideal_solar_cell_0.5_μm_thick_by_direct_absorption_percent": 0.0}, "ground_state": {"method": "r²SCAN+U", "program": "dft", "energy_above_hull_meV_per_atom": 0, "magnetic_order": "ferromagnetic", "kind_of_order_is_decided_in_this_method": false}, "notes_on_the_results": {"notes": ["Every transition is moved up by 2.79 eV, which makes the least direct gap 4.82 eV, as in HSE06. That is also its band gap, to within 0.02 eV.", "The transition across r²SCAN+U's least direct gap, at the zone-boundary point k = (0.5, 0.5, 0), is forbidden or nearly so: its Kane energy 2|p|²/m is under 0.01 eV. No transition at that point up to 3.0 eV higher has a mean Kane energy of 1 eV.", "Direct absorption that is under 1 per μm, but can still matter in a thick piece, begins at the least direct gap of 4.82 eV.", "Some polarisation reaches 1 per μm at 6.87 eV, and at 6.99 eV all of them do, a spread of 0.12 eV. The first polarisation lies at 44° from a and the last at 31° from b, 54° apart.", "Up to 12 eV, the mean ε₂, smoothed by 0.1 eV, has peaks of 0.63 at 8.1 eV and 2.0 at 10.4 eV.", "The shift exceeds the gap that it corrects, so the strength of the absorption near the edge is uncertain. Where that absorption is strong, the index is uncertain too, even at long wavelengths. In a magnet one shift for all transitions is crude, and those within an ion's own shell, which colour many such crystals, are missing. r²SCAN+U misplaces the f levels of Ce, so the transitions from or to them are unreliable.", "The remaining notes are on the crystal's structure and ground state.", "The magnetic order is undecided, since the lowest states are too close to rank with confidence."]}, "run_times": {"this_property": ["HSE06 single point with band energies (24 atoms, 24 k-points, bands at 6 k-points, spin-polarised): 32 min on 16 vCPUs (AMD EPYC).", "r²SCAN+U single point with independent-particle optics, 2 runs (24 atoms, 120 k-points, spin-polarised): 3.5 min (1 k-point for the optics, 58 empty bands) and 32 min (94 empty bands, k·p interpolation between the k-points) on 16 vCPUs (Intel Xeon).", "Together these used 18 vCPU-hours."]}}